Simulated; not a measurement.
{"formula": "Cs2Rb2HgSb2", "space_group": "R-3m", "property": "refractive index and optical absorption", "method": {"name": "r²SCAN+rVV10 by independent particles, moved to HSE06's gap, without excitons, local fields, phonons or spin–orbit coupling", "program": "dft", "known_error": "In our tests on 54 crystals with direct gaps over 1.2 eV, it missed the refractive index measured below the gap by 3% on average, while Abbe numbers were about a quarter too high, and absorption near the edge was often only half the measured."}, "notes": ["If p, d or f levels of Hg and Sb form a band edge, spin–orbit coupling mixes them, which can brighten a weak or forbidden transition, though not one that parity forbids.", "The onsets share the error of HSE06's gap. In our tests on 150 semiconductors to which it gave 1 to 4 eV, HSE06 missed the measured gap by 0.3 eV on average, and was up to about 1 eV too narrow in ionic ones.", "The remaining notes are on the crystal's structure and ground state.", "Without spin–orbit coupling, a narrow gap in r²SCAN+rVV10 of a compound of Sb, Te, Hg or Tl can be too wide as well as too narrow."], "caution": "Some of these results are doubtful; see the notes after them.", "values": {"refractive_index_at_long_wavelengths": 2.4, "electronic_permittivity": 5.78, "refractive_index_at_589_nm": 3.2, "refractive_index_at_589_nm_by_polarisation": {"across c": 2.67, "along c": 4.06}, "birefringence_at_long_wavelengths": 0.633, "birefringence_at_589_nm": 1.396, "abbe_number": null, "onset_of_direct_absorption_at_1_per_μm_eV": 2.03, "onset_above_band_gap_eV": 0.55, "onset_of_direct_absorption_at_10_per_μm_eV": 2.31, "direct_absorption_at_589_nm_per_μm": 2.8, "efficiency_of_an_ideal_solar_cell_0.5_μm_thick_by_direct_absorption_percent": 17.1}, "structure": {"cell": {"a": 6.37, "c": 30.12}, "sites": [["Cs", "6c", 0, 0, 0.3763], ["Rb", "6c", 0, 0, 0.2081], ["Hg", "3a", 0, 0, 0], ["Sb", "6c", 0, 0, 0.0884]], "relaxed_in": "r²SCAN+rVV10", "starting_structure": "a calculated one from the Open Quantum Materials Database"}, "ground_state": {"method": "r²SCAN+rVV10", "program": "dft", "energy_above_hull_meV_per_atom": 1, "magnetic_order": "none"}, "notes_on_the_results": {"notes": ["Every transition is moved up by 0.33 eV, which makes the least direct gap 1.62 eV, as in HSE06. The band gap in HSE06 is 1.48 eV, and without phonons nothing is absorbed between the two.", "The transition across r²SCAN+rVV10's least direct gap, at Γ, is forbidden or nearly so: its Kane energy 2|p|²/m is under 0.01 eV. The first transition at that point whose mean Kane energy is 1 eV or more lies 0.56 eV higher.", "Direct absorption that is under 1 per μm, but can still matter in a thick piece, begins at the least direct gap of 1.62 eV.", "The polarisations' onsets lie close together: their spread, from where one reaches 1 per μm to where all do, is 0.01 eV.", "Up to 9 eV, the mean ε₂, smoothed by 0.1 eV, has peaks of 12 at 2.6 eV, 9.4 at 3.8 eV and 4.4 at 6.4 eV.", "Light of 589 nm lies above the direct gap, so the index there is the real part of a complex one, which we haven't tested and which can change fast with the wavelength. The mean index rises by 1.1484 from 656 to 486 nm, for an Abbe number of 1.9, which doesn't count, since the crystal absorbs at or near those wavelengths.", "Sunlight (AM1.5G) offers 29.6 mA/cm² above the band gap of 1.48 eV, of which a film 500 nm thick on a mirror, with no reflection at its front, absorbs 15.9 by direct transitions. With only the radiative loss of a perfect absorber with that gap, a film's efficiency would be 17.1%.", "Spin–orbit coupling, which is left out, narrows the least direct gap by 0.17 eV, and may move the onsets by as much. The absorption at 589 nm could then be much stronger."]}, "run_times": {"this_property": ["HSE06 single point with band energies (7 atoms, 49 k-points, bands at 4 k-points): 29 s on 16 vCPUs (Intel Xeon).", "r²SCAN+rVV10 single point with independent-particle optics (7 atoms, 49 k-points, 101 bands, k·p interpolation between the k-points): 58 s on 4 vCPUs (Intel Xeon).", "r²SCAN+rVV10 single point with independent-particle optics (7 atoms, 49 k-points, 1 k-point for the optics, 15 empty bands): 33 s on 4 vCPUs (Intel Xeon).", "Together these used 14 vCPU-minutes."]}}